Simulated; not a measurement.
{"formula": "Mg30CrVO32", "space_group": "P4/mmm", "property": "relaxed structure and formation energy", "method": {"name": "r²SCAN+U (U = 1 eV on Cr and 1 eV on V)", "program": "dft", "known_error": "On oxides and halides with a U in our tests, it missed measured formation enthalpies by 0.03 eV per atom and volumes by 1% on average. Its competing phases and elements may have used any of our builds. Put on one zero, their energies agreed within 0.13 meV per atom in nine of ten, but about one magnetic run in fifty ended in another state."}, "notes": ["A learned potential took the relaxation's first steps, and DFT finished it. No distortion of lower symmetry was looked for, except any that an order of spins or orbitals brings, so the crystal may be unstable against one.", "The hull is built from a list of measured and predicted phases of these elements, in the same method. Most of those were relaxed by a learned potential and then loosely by DFT, which in a few left the potential's cell as it was.", "The energies of the metals with a U, and of O₂, F₂ and Cl₂, each have a shift that is fitted to measured formation enthalpies.", "A label such as Mg1 counts that element's sites, in the structure's order.", "The formation energy is relative to hcp Mg, Cr's fitted energy, V's fitted energy and O₂'s fitted energy.", "Our list of phases has no other structure of this formula, so none was compared.", "The relaxed crystal is itself among the listed phases, one from the Materials Project.", "In our tests on oxides, the gap in r²SCAN with a U missed measured ones by 0.5 eV on average, and was about as often too wide as too narrow.", "r²SCAN+U can choose the wrong magnetic order, or give one to a crystal that really has none."], "caution": "Some of these results are doubtful; see the notes after them.", "structure": {"cell": {"a": 8.408, "c": 8.485}, "sites": [["Mg", "1a", 0, 0, 0], ["Mg", "1c", 0.5, 0.5, 0], ["Mg", "2e", 0, 0.5, 0.5], ["Mg", "2f", 0, 0.5, 0], ["Mg", "4j", 0.2501, 0.2501, 0], ["Mg", "4k", 0.25, 0.25, 0.5], ["Mg", "8s", 0.2492, 0, 0.2479], ["Mg", "8t", 0.2493, 0.5, 0.2494], ["Cr", "1b", 0, 0, 0.5], ["V", "1d", 0.5, 0.5, 0.5], ["O", "2g", 0, 0, 0.2344], ["O", "2h", 0.5, 0.5, 0.246], ["O", "4i", 0, 0.5, 0.2504], ["O", "4l", 0.2528, 0, 0], ["O", "4m", 0.2496, 0, 0.5], ["O", "4n", 0.2501, 0.5, 0], ["O", "4o", 0.2452, 0.5, 0.5], ["O", "8r", 0.2501, 0.2501, 0.2506]], "relaxed_in": "r²SCAN+U (U = 1 eV on Cr and 1 eV on V)", "before_relaxation": {"source": "a calculated one from the Materials Project", "space_group": "P4/mmm", "cell": {"a": 8.512, "c": 8.592}, "sites": [["Mg", "1a", 0, 0, 0], ["Mg", "1c", 0.5, 0.5, 0], ["Mg", "2e", 0, 0.5, 0.5], ["Mg", "2f", 0, 0.5, 0], ["Mg", "4j", 0.25, 0.25, 0], ["Mg", "4k", 0.2502, 0.2502, 0.5], ["Mg", "8s", 0.2495, 0, 0.2483], ["Mg", "8t", 0.2494, 0.5, 0.2493], ["Cr", "1b", 0, 0, 0.5], ["V", "1d", 0.5, 0.5, 0.5], ["O", "2g", 0, 0, 0.2352], ["O", "2h", 0.5, 0.5, 0.2456], ["O", "4i", 0, 0.5, 0.25], ["O", "4l", 0.2527, 0, 0], ["O", "4m", 0.2503, 0, 0.5], ["O", "4n", 0.2499, 0.5, 0], ["O", "4o", 0.2449, 0.5, 0.5], ["O", "8r", 0.2501, 0.2501, 0.2507]]}}, "values": {"formation_energy_eV_per_atom": -2.966, "energy_above_hull_meV_per_atom": 22, "band_gap_eV": 1.55, "density_g_per_cm3": 3.72, "volume_Å3_per_atom": 9.37, "magnetic_order": "ferrimagnetic", "kind_of_order_is_decided_in_this_method": false, "net_moment_μB_per_formula_unit": 1.0, "dimensions_of_bonding": 3, "is_polar": false, "nearest_neighbours_Å": {"Mg–O": 1.99, "Cr–O": 2.1, "V–O": 2.14}, "neighbours": {"Mg1, Mg2, Mg3 and Mg4": "6 O at 1.99 to 2.13 Å [MgO₆ octahedron]", "Mg5, Mg6, Mg7 and Mg8": "6 O at 2.10 to 2.14 Å [MgO₆ octahedron]", "Cr": "6 O (4 at 2.10 and 2 at 2.25 Å) [CrO₆ octahedron]", "V": "6 O (4 at 2.14 and 2 at 2.15 Å) [VO₆ octahedron]", "O1": "5 Mg (1 at 1.99 and 4 at 2.10 Å) and 1 Cr at 2.25 Å", "O2 and O7": "5 Mg at 2.06 to 2.13 Å and 1 V at 2.14 to 2.15 Å", "O3, O4, O6 and O8": "6 Mg at 2.08 to 2.13 Å", "O5": "1 Cr at 2.10 Å and 5 Mg (2 at 2.10, 1 at 2.11 and 2 at 2.14 Å)"}, "shortest_distances_of_other_pairs_Å": {"Mg–Mg": 2.96, "Mg–V": 2.97, "Mg–Cr": 2.97}, "lowest_mixture_of_other_formulas": [{"formula": "MgO", "space_group": "Fm-3m", "share_of_atoms": 0.917, "formation_energy_eV_per_atom": -3.047, "structure_is_from": "the Materials Project"}, {"formula": "MgV2O4", "space_group": "I4_1/a", "share_of_atoms": 0.055, "formation_energy_eV_per_atom": -2.7, "structure_is_from": "the Materials Project"}, {"formula": "MgCr2O4", "space_group": "Fd-3m", "share_of_atoms": 0.018, "formation_energy_eV_per_atom": -2.621, "structure_is_from": "the Materials Project"}, {"formula": "Cr", "share_of_atoms": 0.01}], "energy_above_that_mixture_meV_per_atom": 22}, "notes_on_the_results": {"notes": ["Through its 6 O, each Mg shares edges with 10 to 12 Mg, 0 to 1 Cr and 0 to 1 V, and corners with 2 to 6 Mg (Mg–O–Mg 174 to 180°), 0 to 2 Cr and 0 to 2 V. Through its 6 O, Cr shares edges with 12 Mg, and corners with 6 Mg. Through its 6 O, V shares edges with 12 Mg, and corners with 6 Mg.", "The lowest calculated mixture of competing phases rests on the fitted energy of Cr, with which that metal's compounds are usually off by 0.1 eV for each of its atoms, and seldom by over 0.3. Alloys and other metal-rich compounds of Cr are left out in r²SCAN+U, and one of them might lower the mixture.", "The magnetic order is undecided, since the lowest states are too close to rank with confidence.", "Occupations of the d shells' natural orbitals, out of 1 for each spin, with U = 1 eV on Cr and 1 eV on V: Cr, majority 1.00 × 3, 0.98, 0.23 and minority 0.16, 0.12, 0.07, 0.06 × 2; V, majority 0.99 × 3, 0.16 × 2 and minority 0.14, 0.13, 0.05 × 3.", "The electrons with a U may settle in several states, and this is the lowest that a search found in this cell.", "Whether the band gap is direct is left open, since the calculated cell is nearly 32 copies of a smaller one, whose bands it folds together."]}, "run_times": {"relaxation_and_ground_state": ["The learned potential PET-OMat, first guess at the structure, which DFT may not use (64 atoms): 8 s on 4 vCPUs (AMD EPYC).", "r²SCAN+U single point, 15 runs (spin-polarised): from 11 s (64 atoms, 3×3×3 k-mesh, light settings) to 1.7 min (64 atoms, 150 k-points) on 16 vCPUs, summing to 8.0 min.", "r²SCAN+U search for the lowest filling of the orbitals (64 atoms, 4 k-points, spin-polarised, light settings): 89 s on 16 vCPUs (AMD EPYC).", "r²SCAN+U search for the lowest filling of the orbitals (64 atoms, 4 k-points, spin-polarised, light settings): 39 s on 4 vCPUs (AMD EPYC).", "r²SCAN+U relaxation (64 atoms, 3×3×3 k-mesh, spin-polarised, 6 steps): 37 s on 16 vCPUs (AMD EPYC).", "r²SCAN+U single point with band energies, 3 runs (64 atoms, 150 k-points, spin-polarised): from 63 s (bands at 18 k-points) to 6.1 min (bands at 42 k-points) on 16 vCPUs, summing to 8.8 min.", "Together these used 5.1 vCPU-hours."]}}